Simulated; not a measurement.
{"formula": "NiCu4Ga", "space_group": "C2/m", "property": "Bader charges", "method": {"name": "r²SCAN, with Bader's analysis of the density", "program": "our DFT code", "known_error": "In our tests on over 100 crystals, our DFT code's and VASP's mean charges of an element differed by 0.01 e in the median, and by about 0.3 e at most, in perchlorates, where our DFT code's match a calculation with all the electrons."}, "notes": ["A Bader charge is not an oxidation state: in a salt it's usually smaller, and in an alloy it also counts how the atoms share the space.", "Our own script averages the atoms' charges, and gives any maximum of the density on a bond between two like atoms of a non-metal or metalloid to those atoms.", "Electrons between the atoms, as in an electride, count as an atom's unless the density has a maximum there."], "values": {"mean_charges_e": {"Ni": -0.14, "Cu": -0.04, "Ga": 0.3}, "mean_basin_volumes_Å3": {"Ni": 11.7, "Cu": 11.5, "Ga": 12.2}}, "structure": {"cell": {"a": 8.033, "b": 3.675, "c": 5.007, "beta": 108.92}, "sites": [["Ni", "2a", 0, 0, 0], ["Cu", "4i", 0.333, 0, 0.1625], ["Cu", "4i", 0.3334, 0, 0.672], ["Ga", "2c", 0, 0, 0.5]], "relaxed_in": "r²SCAN", "starting_structure": "a calculated one from the Alexandria database"}, "ground_state": {"method": "r²SCAN", "program": "our DFT code", "energy_above_hull_meV_per_atom": 48, "magnetic_order": "none"}, "run_times": {"this_property": ["Our DFT code, r²SCAN single point with Bader charges (6 atoms, 1,470 k-points): 45 s on 4 vCPUs (AMD EPYC)."]}}